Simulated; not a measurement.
{"formula": "Y3TaRu4", "space_group": "P4/mmm", "property": "electric field gradients and quadrupole couplings", "method": {"name": "r²SCAN", "program": "dft", "known_error": "In our tests on 74 crystals, 83 quadrupole couplings of various elements lay typically 10% from the measured ones, and within 25% four times in five, though small ones can be far off."}, "notes": ["The gradients are for atoms at rest. Vzz is the tensor's principal value of largest size. A coupling is the size of eQVzz/h, for the isotope's tabulated quadrupole moment Q (Stone, IAEA, INDC(NDS)-0833, 2021). A site's number counts its element's sites in the structure's order.", "Spin–orbit coupling is left out, which can move the gradients at and beside Ta. In our tests it moved some heavy elements' by next to nothing, and Bi's in Bi₂Se₃ by over half."], "caution": "Some of these results are doubtful; see the notes after them.", "structure": {"cell": {"a": 3.293, "c": 13.611}, "sites": [["Y", "1a", 0, 0, 0], ["Y", "2g", 0, 0, 0.2521], ["Ta", "1b", 0, 0, 0.5], ["Ru", "2h", 0.5, 0.5, 0.1289], ["Ru", "2h", 0.5, 0.5, 0.3929]], "relaxed_in": "r²SCAN", "starting_structure": "a calculated one from the Alexandria database"}, "values": {"sites": {"Y1": {"Vzz_1e21_V_per_m2": -0.94, "asymmetry": 0.0}, "Y2": {"Vzz_1e21_V_per_m2": -2.07, "asymmetry": 0.0}, "Ta": {"Vzz_1e21_V_per_m2": 2.39, "asymmetry": 0.0, "isotope": "181Ta", "quadrupole_coupling_size_MHz": 183, "highest_NQR_line_MHz": 39.2}, "Ru1": {"Vzz_1e21_V_per_m2": 3.08, "asymmetry": 0.0, "Vzz_axis": "along c", "isotope": "101Ru", "quadrupole_coupling_size_MHz": 34.2, "highest_NQR_line_MHz": 10.3}, "Ru2": {"Vzz_1e21_V_per_m2": -2.03, "asymmetry": 0.0, "Vzz_axis": "along c (towards a neighbouring Ru)", "isotope": "101Ru", "quadrupole_coupling_size_MHz": 22.6, "highest_NQR_line_MHz": 6.78}}}, "ground_state": {"method": "r²SCAN", "program": "dft", "energy_above_hull_meV_per_atom": 18, "magnetic_order": "none"}, "notes_on_the_results": {"notes": ["By Löwdin's projections, Ru1's d orbitals hold 7.57 electrons, and dxy + dx²−y² − (dxz + dyz)/2 − dz² is +0.02, with z along the axis of Vzz; Ru2's d orbitals hold 7.41 electrons, and dxy + dx²−y² − (dxz + dyz)/2 − dz² is −0.04, with z along the axis of Vzz. These counts move charge from anions to cations, so they compare only between sites with like neighbours, and to about 0.03 electron. A positive imbalance makes Vzz more positive, but uneven p orbitals, which aren't counted, often outweigh it.", "At Y1, Y2 and Ta, a coarser mesh of k-points may change the gradient by up to a quarter, or by 0.04 × 10²¹ V/m² where it is small."]}, "run_times": {"this_property": ["r²SCAN single point with electric field gradients (8 atoms, 2,592 k-points): 16 s on 16 vCPUs (AMD EPYC).", "r²SCAN single point with electric field gradients (8 atoms, 1,350 k-points): 36 s on 4 vCPUs (AMD EPYC).", "r²SCAN single point (8 atoms, 676 k-points): 24 s on 4 vCPUs (AMD EPYC).", "Together these used 8.3 vCPU-minutes."]}}